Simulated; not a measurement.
{"formula": "Sn2P2Se6", "space_group": "P2_1/c", "property": "the gap's shift by zero-point motion and by warming, and its slope", "method": {"name": "the gap with temperature, starting from the crystal as relaxed in r²SCAN+rVV10", "program": "VASP 6.6.1; our DFT code; the learned potential PET-OMAD; the learned potential PET-MAD; the learned potential PET-OMat", "settings": {"functional": "r2SCAN"}, "run_in": "r²SCAN", "by_quantity": ["band gap: r²SCAN+rVV10's gap plus its shift to 300 K, by r²SCAN's harmonic phonons, and in part a learned potential's expansion of a structure that it relaxed and DFT didn't", "slope of the gap with temperature, zero-point shift of the gap: r²SCAN's harmonic phonons, and in part a learned potential's expansion of a structure that it relaxed and DFT didn't"], "in_general": "Second-order perturbation theory (Allen, Heine and Cardona, non-adiabatic) shifts the ground state's band edges by PBEsol's or r²SCAN's harmonic phonons, corrected for long polar waves. Thermal expansion comes from a learned potential, which relaxes the crystal itself, and its effect from the ground state's method. Anharmonicity, spin–orbit coupling and excitons are omitted. PBE's zero-point shifts mostly lie within 25% of measured ones (Miglio and others, 2020), and slopes are usually too gentle. A run that names no functional takes r²SCAN where the tool allows that for the crystal, and otherwise PBEsol. In our tests on 15 crystals, r²SCAN's zero-point shifts were 40% over measured ones at the median. PBEsol's shifts are ABINIT's or Quantum ESPRESSO 7.5's, with our own pseudopotentials. r²SCAN's are VASP's, from displaced supercells. Our scripts join the sums and work out α, the expansion, supercells' force constants and, outside ABINIT, the longest waves."}, "caution": "Some of these results are doubtful; see the notes after them.", "values": {"zero-point_shift_of_the_gap_with_r²SCAN's_phonons_in_meV": -94, "shift_of_the_gap_at_300_K_from_the_static_crystal's_with_r²SCAN's_phonons_in_meV": -168, "change_of_the_gap_with_temperature_near_300_K_with_r²SCAN's_phonons_in_meV/K": -0.349, "change_of_the_gap_with_temperature_near_300_K_at_a_fixed_lattice_with_r²SCAN's_phonons_in_meV/K": -0.567, "zero-point_shift_of_the_gap_at_a_fixed_lattice_with_r²SCAN's_phonons_in_meV": -99, "shift_of_the_gap_at_300_K_at_a_fixed_lattice_with_r²SCAN's_phonons_in_meV": -232, "band_gap_at_300_K_with_r²SCAN's_phonons_in_eV": 1.19, "Fröhlich_coupling_α_of_the_more_strongly_coupled_carrier_with_r²SCAN's_phonons": 2.0}, "structure": {"cell": {"a": 6.852, "b": 7.673, "c": 11.909, "beta": 124.36}, "sites": [["Sn", "4e", 0.2482, 0.128, 0.2891], ["P", "4e", 0.1224, 0.6062, 0.0673], ["Se", "4e", 0.1048, 0.1881, 0.9412], ["Se", "4e", 0.2912, 0.6985, 0.9646], ["Se", "4e", 0.3783, 0.0065, 0.7669]], "relaxed_in": "r²SCAN+rVV10", "starting_structure": "a measured one from the Crystallography Open Database"}, "notes_on_the_results": {"notes": ["The gap with temperature, by the non-adiabatic theory of Allen, Heine and Cardona in VASP, with r²SCAN's electrons and harmonic phonons in the ground state's own cell. Between the ground state's band edges this calculation has a gap of 1.39 eV.", "At a fixed lattice, zero-point motion moves the valence edge (at a point near k = (0, 0.3, 0)) by +47 meV and the conduction edge (at a point near k = (0.42, 0.03, −0.76)) by −52, and so the gap by −99. At 300 K these are +119, −113 and −232 meV.", "For comparison, the long-range field of polar phonons alone would bind a hole by 29 meV (α = 2, with ⟨√m⟩² = 0.72 electron masses), and an electron by 28 meV (α = 1.9, with ⟨√m⟩² = 0.65 electron masses). That is Fröhlich's αħω, with ε∞ = 10.0, ε₀ = 40.9 and a mean polar phonon of 15 meV. The Born charges and ε∞ are by perturbation theory in our DFT code, with r²SCAN.", "The phonons' mean energy is 21 meV. The atoms' root mean square displacements along one axis at 0 and 300 K are, in pm: P 4.8 and 11.0; Se 4.8 and 12.9; Sn 5.2 and 17.1.", "The crystal distorts, or has imaginary modes at rest or under a slight strain, in the learned potential PET-OMAD, which relaxes the structure in place of DFT. The thermal expansion is by the quasi-harmonic approximation to first order, in the learned potential PET-MAD, on a structure that the potential relaxed and DFT didn't. Put on the ground state's own cell, it changes the volume by +0.23% at 0 K and +1.59% at 300 K, by which temperature it has changed a by +0.32%, b by +1.52% and c by −0.17%. In r²SCAN+rVV10 that moves the gap by +6 and +64 meV, with a slope of +0.218 meV/K near 300 K. A second learned potential, PET-OMat, gives its own expansion, likewise of a structure that it relaxed, by which the gap in r²SCAN+rVV10 moves by +9 and +90 meV, with a slope of +0.292 meV/K. Such potentials' expansions are typically 10 to 20% off measurement, and they often err on which axis expands more.", "In all, the gap lies −94 meV from the static crystal's at 0 K, and −168 meV at 300 K. Near 300 K it changes by −0.349 meV/K: −0.567 by vibrations and +0.218 by expansion. With r²SCAN+rVV10's static gap of 1.36 eV, that leaves 1.19 eV at 300 K.", "The phonons were calculated in one supercell, of 80 atoms and with one wave vector for its electrons, and interpolated to a mesh of 12×12×6, with a correction for longer polar waves. Halving that mesh moves the shifts at 0 and 300 K by 27 and 20 meV, and the slope by 0.03 meV/K. The sum's broadening, of 20 meV, makes the polar phonons' part of the slope a tenth or two too steep. The valence edge's shift was taken 0.03 Å⁻¹ from it, at the nearest point that the sums' meshes hold, which makes it less sure. The conduction edge's shift was taken 0.08 Å⁻¹ from it, at the nearest point that the sums' meshes hold, which makes it less sure.", "In a first supercell, of 40 atoms, a phonon branch came out imaginary or nearly so between the calculated wave vectors, so the run was repeated in one of 80 atoms, whose result this is. The first supercell's shifts at a fixed lattice, at 0 and 300 K, were −99 and −267 meV, with a slope of −0.685 meV/K."], "on_the_method": {"caveats": ["The crystal distorts, or has imaginary modes at rest or under a slight strain, in the learned potential PET-OMAD, which relaxes the structure in place of DFT.", "In a first supercell, of 40 atoms, a phonon branch came out imaginary or nearly so between the calculated wave vectors, so the run was repeated in one of 80 atoms, whose result this is.", "A second learned potential, PET-OMat, gives its own expansion, likewise of a structure that it relaxed, by which the gap in r²SCAN+rVV10 moves by +9 and +90 meV, with a slope of +0.292 meV/K. Such potentials' expansions are typically 10 to 20% off measurement, and they often err on which axis expands more."]}}, "run_times": {"this_calculation": ["Our DFT code, r²SCAN single point (20 atoms, 36 k-points): 15 s on 4 vCPUs (AMD EPYC).", "Our DFT code, r²SCAN DFPT permittivity and Born charges with their ground state (20 atoms, 36 k-points, further k-points of its own for the field's response): 3.1 min on 16 vCPUs (AMD EPYC).", "The learned potential PET-OMAD, relaxation (20 atoms): 22 s on 16 vCPUs (AMD EPYC).", "The learned potential PET-MAD, relaxation, and quasi-harmonic phonons in supercells (20-atom unit cell): 2.1 min on 16 vCPUs (Intel Xeon).", "Our DFT code, r²SCAN+rVV10 single point, 7 runs (20 atoms, 72 k-points): 15 to 48 s each on 16 vCPUs, summing to 2.8 min.", "Our DFT code, r²SCAN+rVV10 single point with band energies, 10 runs (20 atoms, 24 k-points): from 7 s (bands at 10 k-points) to 46 s (bands at 43 k-points) on 16 vCPUs, summing to 3.2 min.", "Our DFT code, r²SCAN+rVV10 single point with band energies (20 atoms, 24 k-points, bands at 1 k-point): 18 s on 4 vCPUs (AMD EPYC).", "The learned potential PET-OMat, relaxation, and quasi-harmonic phonons in supercells (20-atom unit cell): 1.7 min on 16 vCPUs (Intel Xeon)."]}}